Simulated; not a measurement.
{"formula": "BAsO4", "space_group": "I-4", "property": "second-order optical susceptibility", "method": {"name": "r²SCAN perturbation theory to third order, for the electrons at low frequency with the ions held", "program": "The DFT code, with our own scripts for the figures over directions", "known_error": "In our tests on 17 crystals with gaps over 1.5 eV in r²SCAN, a main entry was typically 15% from the one measured with infrared light and at worst 3 times it, in NaNO₂, and small entries were far rougher."}, "notes": ["The response has local fields but no excitons, and keeps r²SCAN's own gap, which is about 5.5 eV on its k-mesh, though a mesh can miss the band edges.", "d is half of χ⁽²⁾, in Voigt's notation with x, y and z along a, b and c. Symmetry, and Kleinman's at low frequency, gives the entries that aren't listed, and all change sign in the inverted crystal.", "A powder's d is Kurtz and Perry's root mean square over orientations, which ignores phase matching. The largest d is a size, without its sign.", "Miller's ratio is the powder's d over the cube of the mean linear susceptibility.", "The remaining notes are on the crystal's structure and ground state.", "The gap in r²SCAN is typically 20 to 30% too narrow, by our tests."], "structure": {"cell": {"a": 4.486, "c": 6.813}, "sites": [["B", "2a", 0, 0, 0], ["As", "2c", 0, 0.5, 0.25], ["O", "8g", 0.1579, 0.2246, 0.1175]], "relaxed_in": "r²SCAN", "starting_structure": "a measured one from the Crystallography Open Database"}, "values": {"powder_d_pm_per_V": 2.49, "largest_d_with_pump_and_harmonic_polarised_alike_pm_per_V": 3.4, "light_polarised_for_that_d": "at θ = 55° from z and φ = 28° from x", "d_pm_per_V": {"d14": 2.44, "d31": 1.64}, "refractive_indices_for_light_polarised": {"across c": 1.684, "along c": 1.7}, "miller_ratio_pm_per_V": 0.39}, "measured": ["Measured: refractive index 1.681 (at 589 nm, in the basal plane).", "Measured: refractive index 1.69 (at 589 nm, along c)."], "ground_state": {"method": "r²SCAN", "program": "dft", "energy_above_hull_meV_per_atom": 0, "magnetic_order": "none"}, "notes_on_the_results": {"notes": ["The remaining notes are on the crystal's structure and ground state.", "An estimate puts this formula's other structure higher. It rests on a stored DFT result in the DFT code's r²SCAN+rVV10, shifted by a fit to the scale of the DFT code's r²SCAN. Only the shift depends on a structure that a learned potential relaxed."]}, "run_times": {"this_property": ["r²SCAN DFPT Raman tensors and χ⁽²⁾ with their ground state (6 atoms, 4×4×4 k-mesh, 4×4×4 k-mesh for the density and further k-points of its own for the field's response): 6 s on 16 vCPUs (AMD EPYC)."]}}